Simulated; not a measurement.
{"formula": "Sr2MnPt4Ga3", "space_group": "P-4m2", "property": "plasma frequency and Fermi velocity", "method": {"name": "r²SCAN", "program": "The DFT code and BoltzTraP2 26.3.1", "known_error": "In our tests on 28 metals, its plasma frequencies missed the measured ones by 13% in the median and were mostly too high, most of all in the magnets Fe and FeSn, at 1.7 and 2.6 times the measured."}, "notes": ["BoltzTraP2 interpolated the bands from 840 irreducible k-points. The sums over the Fermi surface are at 300 K, without spin–orbit coupling. The plasma frequency is Drude's, unscreened. All electrons are taken to have one mean free path λ, which isn't calculated. Correlations that make electrons heavier are left out.", "These are the figures of the magnetic order that is given, and can change much with that order.", "The remaining notes are on the crystal's structure and ground state.", "r²SCAN can give a metal moments that are too large, or that the real one lacks, and can choose the wrong order."], "values": {"plasma_frequency_eV": 2.64, "rms_fermi_velocity_1e5_m_per_s": 3.48, "resistivity_times_mean_free_path_1e-16_ohm_m2": 26.8, "lowest_plasma_frequency_eV": 2.37, "highest_plasma_frequency_eV": 2.77, "resistivity_times_mean_free_path_along_best_axis_1e-16_ohm_m2": 23.8, "resistivity_times_mean_free_path_along_worst_axis_1e-16_ohm_m2": 35.9}, "structure": {"cell": {"a": 4.25, "c": 10.875}, "sites": [["Sr", "2g", 0, 0.5, 0.2526], ["Mn", "1a", 0, 0, 0], ["Pt", "1c", 0.5, 0.5, 0.5], ["Pt", "1d", 0, 0, 0.5], ["Pt", "2g", 0, 0.5, 0.8643], ["Ga", "1b", 0.5, 0.5, 0], ["Ga", "2g", 0, 0.5, 0.6293]], "relaxed_in": "r²SCAN", "starting_structure": "a calculated one from the Alexandria database"}, "ground_state": {"method": "r²SCAN", "program": "dft", "energy_above_hull_meV_per_atom": 9, "magnetic_order": "antiferromagnetic"}, "notes_on_the_results": {"notes": ["The plasma frequency is 2.77 eV in the ab plane and 2.37 along c, with a root mean square of 2.64. On their own k-mesh, these sums have 0.43 states per eV and atom at the Fermi level.", "The resistivity times λ is 23.8 × 10⁻¹⁶ Ω m² in the ab plane and 35.9 along c, with a harmonic mean of 26.8."]}, "run_times": {"this_property": ["r²SCAN single point with band energies, 11 runs (20 atoms, 243 k-points, spin-polarised): from 55 s (bands at 30 k-points) to 4.7 min (bands at 320 k-points) on 16 vCPUs (AMD EPYC), summing to 38 min.", "BoltzTraP2, band interpolation and Boltzmann transport, 5 runs (20 atoms): from 3 s (18 bands, 30 irreducible k-points) to 13 s (20 bands, 840 irreducible k-points) on 4 vCPUs (AMD EPYC), summing to 30 s.", "Together these used 10 vCPU-hours."]}}